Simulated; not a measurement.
{"title": "Dissociative adsorption, on bare monoclinic HfO₂(-111): SiH₄ dissociates at its bond to H", "sort": "dissociative adsorption", "process": "Steps of this sort occur in chemical vapour and atomic layer deposition. These molecules and this surface are one of many combinations that were calculated for comparison, and need not be a working process.", "equation": "SiH₄ → SiH₃* + H*", "notation": "A star marks what is bound to the surface.", "surface": "bare monoclinic HfO₂(-111)", "molecules": ["SiH₄, silane"], "series": [{"series": "on several surfaces: SiH₄ dissociates at its bond to H", "what_changes": "the surface", "here": "bare monoclinic HfO₂(-111)"}, {"series": "on bare monoclinic HfO₂(-111): SiL₄ dissociates at its bond to L", "what_changes": "the ligand L", "here": "H"}], "method": {"slab": "The slab was cut from the bulk crystal, with 3 trilayers, of which the lowest is held. Its back is bare and relaxed. The cell has r²SCAN+rVV10's own lattice constants. For this record DFT relaxed all but the 36 held atoms of the slab's 108 (Hf₃₆O₇₂), in a periodic cell of 11.87 by 12.09 Å at 114° (1.31 nm²) that is 27.5 Å high. Any DFT that went into making the slab beforehand, as for its lattice constants, was done in our DFT code, another plane-wave PAW code.", "dft": "Plane-wave PAW DFT in VASP 6.6.1, with a cutoff of 500 eV, the Γ point alone, Gaussian smearing of 0.01 eV and a dipole correction. Each gas is one molecule in a box, at the same cutoff. The PAW datasets are VASP's H_GW, Hf_sv_GW, O_GW_new and Si, whose projectors are applied in real space on slabs. Structures were converged on r²SCAN+rVV10's own forces, to 0.03 eV/Å unless a doubt says otherwise, by our optimiser, in which a learned potential only chooses the next point. Each energy is then a single point from a fresh start, with its total moment held at a whole number. Where a closed shell on a slab had orbitals that polarise easily, or a narrow gap, a start with opposed moments was tried too, and a triplet if that won, if the gap was narrow or, in r²SCAN+rVV10, if one atom had filled and empty levels close together. A molecule with a small gap was tried at other total moments. Other methods began from r²SCAN+rVV10's moments, and on a slab kept an open shell's total. The lowest state is given, and that search can miss a lower one. The values in HSE06-D3(BJ), rev-vdW-DF2 and RPBE are such single points on r²SCAN+rVV10's structures, and not those methods' own minima or saddles. RPBE has no dispersion term, so can put a state that dispersion binds, as it does a large adsorbed molecule, far too high. Short launches in RPBE start each run, seed its spins, and print the charges of r²SCAN+rVV10's orbitals, which they then hold still. Their energies and forces, of which VASP can warn, aren't used.", "search": "Paths were searched with the potential PET-MAD (PET-MAD-S 1.6, learned from r²SCAN without spin), with D3(BJ) added. From 16 choices of reacting atoms it relaxed 214 poses with the bonds half made, tried to climb from 31 of them to saddles, and drove the bonds from 20 other starts, and found 27 paths, repeats included. The choices were of these sorts: with the molecule's Si brought to an O atom bonded to two Hf, and its H to a Hf atom bonded to six O, across the bond between those; with the molecule's Si brought to an O atom bonded to two Hf, and its H to a Hf atom bonded to six O; with the molecule's Si brought to an O atom bonded to three Hf, and its H to a Hf atom bonded to six O, across the bond between those; with the molecule's Si brought to an O atom bonded to three Hf, and its H to a Hf atom bonded to six O; with the molecule's Si brought to an O atom bonded to four Hf, and its H to a Hf atom bonded to six O; with the molecule's Si brought to an O atom bonded to four Hf, and its H to a Hf atom bonded to six O, across the bond between those. A second learned potential made 141 further searches for saddles and relaxed 200 poses of the adsorbed gas. 5 of the lowest paths were then tried in DFT. The record gives one that runs downhill from the gas if there is one, and otherwise the lowest, preferring those without side reactions. Each saddle has a negative curvature in DFT, and was followed down on both sides. A lower path, or another reaction altogether, may exist. Any barrier between the gas and the path's start wasn't searched for in DFT.", "zero_point_terms": "They are harmonic, from the vibrations of 13 atoms at and around the reacting bonds, with all the others held. Each is for r²SCAN+rVV10's own states, and needn't suit a method whose value is between others. DFT's are from central differences of 0.03 Å, which soften the turning of an X–H, so that a free H₂'s or HF's reads up to about 200i cm⁻¹. "}, "known_errors": ["This sort of step missed our check against measurements. Against 2 measured activation energies of water's and methanol's sticking on Si(001), with zero-point terms added, r²SCAN+rVV10 was off by 0.45 eV on average (123% of their mean size), and too low in each. On the same structures the error was 0.27 eV (74%) in HSE06-D3(BJ), 0.33 eV (92%) in rev-vdW-DF2, 0.15 eV (40%) in RPBE. An apparent activation energy of sticking is only a rough measure of the saddle's energy from the gas. No precursor was checked. These checks, and any counts of repeated searches, are from calculations in our DFT code, another code. On our DFT code's structures for 81 cases, VASP's barriers and energies differed from that code's by a mean 0.016 eV in r²SCAN+rVV10 (1.4% of their mean size), by 0.009 eV or less in HSE06-D3(BJ) and RPBE (under 1%), and by 0.031 eV in rev-vdW-DF2 (3%). In the 38 quickest of 64 cases that were repeated whole, r²SCAN+rVV10's values differed by a median 0.013 eV (1%). But three of those searches ended with another path or site, and had values up to fourfold, or 1.5 eV, apart.", "In 97 random steps of this kind, searched with one potential, a second search with twice the tries found a path more than 0.1 eV lower, or one with no barrier, in 16, where barriers averaged 0.9 eV. Three slower ones hadn't ended, and neither search can find a mechanism that wasn't among its routes.", "In our DFT code, a finer k-mesh moved barriers and reaction energies by under 0.01 eV on average (under 1%), and by 0.17 eV at most.", "Energies are electronic ones, extrapolated to no smearing, with no zero-point, thermal or entropy terms and no spin–orbit coupling. They hold for this slab and coverage, and the slab's size wasn't varied for this case."], "reacting_bonds": {"site_and_mechanism": "with the molecule's Si brought to an O atom bonded to two Hf, and its H to a Hf atom bonded to six O, across the bond between those", "bonds_to_form": ["Si109–O107", "H110–Hf97"], "bonds_to_break": ["Si109–H110"], "bonds_free_to_break_or_stay": ["O107–Hf97"]}, "outcome": "One saddle was found on the path.", "values": [{"quantity": "barrier", "definition": "The energy of the saddle less that of the path's start.", "eV": {"r²SCAN+rVV10": 0.2, "HSE06-D3(BJ)": 0.19, "rev-vdW-DF2": 0.18, "RPBE": 0.17}, "agreement": "The slab's 3 methods with dispersion span 0.02 eV, or 10% of r²SCAN+rVV10's value.", "zero_point_term_to_add_eV": {"r²SCAN+rVV10": -0.06}}, {"quantity": "saddle's energy from the gas", "definition": "The energy of the saddle less that of the reactants apart. It's negative where the saddle lies below the gas's level.", "eV": {"r²SCAN+rVV10": -0.61, "HSE06-D3(BJ)": -0.74, "rev-vdW-DF2": -0.38, "RPBE": 0.47}, "agreement": "The slab's 3 methods with dispersion agree on the sign, and span 0.36 eV, or 59% of r²SCAN+rVV10's value. RPBE, without dispersion, has the opposite sign to r²SCAN+rVV10.", "zero_point_term_to_add_eV": {"r²SCAN+rVV10": 0.06}}, {"quantity": "reverse barrier", "definition": "The energy of the saddle less that of the path's end.", "eV": {"r²SCAN+rVV10": 0.2, "HSE06-D3(BJ)": 0.2, "rev-vdW-DF2": 0.19, "RPBE": 0.2}, "agreement": "The slab's 3 methods with dispersion span 0.01 eV, or 5% of r²SCAN+rVV10's value.", "zero_point_term_to_add_eV": {"r²SCAN+rVV10": -0.01}}, {"quantity": "largest rise", "definition": "Each method's own largest rise from one state to a later one, between the reactants and the products, among the states that it calculated. In r²SCAN+rVV10 it's from the path's start to the saddle.", "eV": {"r²SCAN+rVV10": 0.2, "HSE06-D3(BJ)": 0.19, "rev-vdW-DF2": 0.18, "RPBE": 0.47}, "agreement": "The slab's 3 methods with dispersion span 0.02 eV, or 10% of r²SCAN+rVV10's value.", "zero_point_term_to_add_eV": {"r²SCAN+rVV10": -0.06}}, {"quantity": "adsorption energy", "definition": "The energy of the path's start less that of the reactants apart. It's negative where the gas binds. In that state O107–Si109 formed already, though none of the step's bonds has parted. Only places near the reacting sites were searched.", "eV": {"r²SCAN+rVV10": -0.81, "HSE06-D3(BJ)": -0.93, "rev-vdW-DF2": -0.57, "RPBE": 0.31}, "agreement": "The slab's 3 methods with dispersion agree on the sign, and span 0.36 eV, or 44% of r²SCAN+rVV10's value. RPBE, without dispersion, has the opposite sign to r²SCAN+rVV10.", "zero_point_term_to_add_eV": {"r²SCAN+rVV10": 0.12}}, {"quantity": "reaction energy", "definition": "The energy of the path's end less that of the reactants apart. It's negative where the step releases energy. The product is the minimum in which this path ends, and may not be the lowest.", "eV": {"r²SCAN+rVV10": -0.82, "HSE06-D3(BJ)": -0.94, "rev-vdW-DF2": -0.57, "RPBE": 0.27}, "agreement": "The slab's 3 methods with dispersion agree on the sign, and span 0.37 eV, or 45% of r²SCAN+rVV10's value. RPBE, without dispersion, has the opposite sign to r²SCAN+rVV10.", "zero_point_term_to_add_eV": {"r²SCAN+rVV10": 0.07}}, {"quantity": "reaction energy to the lowest product found", "definition": "The same equation's energy, to the lowest product of a separate search over sites and conformers, which a learned potential proposed and DFT relaxed. No path to that product was calculated. This case's series take this value. Its route or site, before it relaxed: with the molecule's Si brought to an O atom bonded to two Hf, and its H to a Hf atom bonded to six O, across the bond between those. In it Hf97 is bonded to H111, O94, O73, O103, O76, O107 and O100; O107 is bonded to Si109, Hf83 and Hf97; Si109 is bonded to H112, H113, H110 and O107; H111 is bonded to Hf97.", "eV": {"r²SCAN+rVV10": -0.93, "HSE06-D3(BJ)": -1.07, "rev-vdW-DF2": -0.71, "RPBE": 0.02}, "agreement": "The slab's 3 methods with dispersion agree on the sign, and span 0.36 eV, or 39% of r²SCAN+rVV10's value."}], "rate_constants": {"about": "log₁₀ of rates in s⁻¹ over one saddle at one site, by harmonic transition-state theory. Each takes its method's energies, and r²SCAN+rVV10's quantum vibrations of the atoms that the zero-point terms cover, with those under 50 cm⁻¹ raised to that. The spread is that of the methods with dispersion. It isn't the whole error, since tunnelling, other paths, anharmonic motion and the other atoms' entropy are left out. None is given where a barrier is too low for the theory, or from a molecule that the method binds by under 3kT. They haven't been checked against measurements, and aren't rates of growth or etching.", "tables": [{"of": "From the gas over the saddle. It's for a free site and an ideal gas at 1 Torr, and holds while adsorbed molecules mostly desorb again. None is given where they would mostly fill the site.", "rates": [{"celsius": 300, "log10_per_second": {"r²SCAN+rVV10": null, "HSE06-D3(BJ)": null, "rev-vdW-DF2": 4.6, "RPBE": -2.9}}, {"celsius": 400, "log10_per_second": {"r²SCAN+rVV10": null, "HSE06-D3(BJ)": null, "rev-vdW-DF2": 4.2, "RPBE": -2.2}}]}, {"of": "From the path's start over the saddle. The molecule can desorb instead, so this doesn't rank gases by how readily they react.", "rates": [{"celsius": 100, "log10_per_second": {"r²SCAN+rVV10": 11.1, "HSE06-D3(BJ)": 11.2, "rev-vdW-DF2": 11.3, "RPBE": null}, "spread_in_decades": 0.2}, {"celsius": 200, "log10_per_second": {"r²SCAN+rVV10": 11.6, "HSE06-D3(BJ)": 11.7, "rev-vdW-DF2": 11.7, "RPBE": null}, "spread_in_decades": 0.1}, {"celsius": 300, "log10_per_second": {"r²SCAN+rVV10": 11.9, "HSE06-D3(BJ)": 12.0, "rev-vdW-DF2": 12.0, "RPBE": null}, "spread_in_decades": 0.1}, {"celsius": 400, "log10_per_second": {"r²SCAN+rVV10": 12.2, "HSE06-D3(BJ)": 12.2, "rev-vdW-DF2": null, "RPBE": null}}]}, {"of": "Backwards from the path's end over the saddle.", "rates": [{"celsius": 100, "log10_per_second": {"r²SCAN+rVV10": 9.8, "HSE06-D3(BJ)": 9.8, "rev-vdW-DF2": 9.9, "RPBE": 9.8}, "spread_in_decades": 0.1}, {"celsius": 200, "log10_per_second": {"r²SCAN+rVV10": 10.3, "HSE06-D3(BJ)": 10.4, "rev-vdW-DF2": 10.4, "RPBE": 10.4}, "spread_in_decades": 0.1}, {"celsius": 300, "log10_per_second": {"r²SCAN+rVV10": 10.7, "HSE06-D3(BJ)": 10.7, "rev-vdW-DF2": 10.8, "RPBE": 10.7}, "spread_in_decades": 0.1}, {"celsius": 400, "log10_per_second": {"r²SCAN+rVV10": 11.0, "HSE06-D3(BJ)": 11.0, "rev-vdW-DF2": 11.0, "RPBE": 11.0}, "spread_in_decades": 0.0}]}]}, "notes": ["In the potential, 3 of the 27 paths that were found reached the product with no saddle.", "HSE06-D3(BJ)'s exact exchange is on VASP's coarser grid (PRECFOCK = Fast). "], "states": {"about": "All of these are r²SCAN+rVV10's, unless a key names another method. An atom's number is its place in the cell, and a bonded neighbour is any atom within about 1.3 times the sum of the covalent radii, which at a saddle can be a mere contact. Energies count from the surface before the step, with any arriving gas far away. An imaginary wavenumber is from DFT's curvature along a direction that the optimiser's model gave, so its size is roughly a lower limit. Stiff vibrations are the harmonic ones above 1300 cm⁻¹, of the atoms around the reacting bonds alone. A slab's gap and edges are those of the whole thin slab at its k-points, surface states and underside included, so they aren't the material's own. Where a molecule has no bound empty level, its LUMO is a state of its box. The dipole is the whole cell's, and is positive where its positive end is on top. Bader's charges are from VASP's smooth valence density, in basins that critic2 found, and in tests lay up to 0.23 e from those of our DFT code (about 6% of Si's, and 10% of H's). ", "in_order": [{"state": "the surface before the step", "is": "a minimum", "lengths_Å": {"O107–Hf97": 1.97}, "bonded_neighbours_Å": {"Hf97": "O107 1.97, O73 1.99, O94 2.11, O76 2.24, O103 2.25, O100 2.25", "O107": "Hf97 1.97, Hf83 1.97"}, "bader_charges_e": {"Hf97": 2.62, "O107": -1.21}, "gap_eV": {"r²SCAN+rVV10": 4.52, "HSE06-D3(BJ)": 5.62}, "band_edges_from_the_vacuum_eV": {"r²SCAN+rVV10": {"highest_filled": -6.86, "lowest_empty": -2.34}, "HSE06-D3(BJ)": {"highest_filled": -7.55, "lowest_empty": -1.94}}, "dipole_e_Å": -0.01}, {"state": "the arriving gas", "is": "a molecule of SiH₄", "lengths_Å": {"Si109–H110": 1.48}, "stiff_vibrations_per_cm": [2233, 2242, 2243, 2244], "bonded_neighbours_Å": {"Si109": "H110 1.48, H112 1.48, H111 1.48, H113 1.48", "H110": "Si109 1.48"}, "bader_charges_e": {"Si109": 2.6, "H110": -0.65}, "homo_lumo_gap_eV": {"r²SCAN+rVV10": 8.76, "HSE06-D3(BJ)": 9.01}}, {"state": "the path's start", "is": "a minimum", "energy_eV": -0.81, "lengths_Å": {"Si109–O107": 1.73, "H110–Hf97": 2.02, "Si109–H110": 1.65, "O107–Hf97": 2.19}, "stiff_vibrations_per_cm": [1385, 1498, 1737, 1999, 2218], "bonded_neighbours_Å": {"Hf97": "H110 2.02, O73 2.06, O94 2.08, O76 2.13, O107 2.19, O100 2.20, O103 2.21, Si109 2.83", "O107": "Si109 1.73, Hf83 2.06, Hf97 2.19", "Si109": "H111 1.48, H112 1.52, H113 1.59, H110 1.65, O107 1.73, Hf97 2.83, Hf89 3.28", "H110": "Si109 1.65, Hf97 2.02"}, "bader_charges_e": {"Hf97": 2.6, "O107": -1.45, "Si109": 2.79, "H110": -0.65, "sum over the atoms from the gas": 0.16}, "gap_eV": {"r²SCAN+rVV10": 4.12, "HSE06-D3(BJ)": 5.04}, "dipole_e_Å": -0.21, "other_bonds_since_the_reactants": "Hf89–Si109 and Hf89–H113 formed"}, {"state": "the saddle", "is": "a saddle", "energy_eV": -0.61, "lengths_Å": {"Si109–O107": 1.66, "H110–Hf97": 1.9, "Si109–H110": 2.22, "O107–Hf97": 2.21}, "angles_deg": {"H110–Si109–O107": 71, "Hf97–O107–Si109": 101, "Si109–H110–Hf97": 93, "O107–Hf97–H110": 68}, "imaginary_wavenumber_per_cm": 273, "stiff_vibrations_per_cm": [1512, 1946, 2199, 2237], "bonded_neighbours_Å": {"Hf97": "H110 1.90, O94 2.10, O73 2.12, O76 2.15, O103 2.18, O107 2.21, O100 2.25", "O107": "Si109 1.66, Hf83 2.08, Hf97 2.21", "Si109": "H111 1.48, H112 1.48, H113 1.54, O107 1.66", "H110": "Hf97 1.90"}, "bader_charges_e": {"Hf97": 2.57, "O107": -1.5, "Si109": 2.76, "H110": -0.53, "sum over the atoms from the gas": 0.24}, "gap_eV": {"r²SCAN+rVV10": 3.68, "HSE06-D3(BJ)": 4.59}, "dipole_e_Å": -0.17}, {"state": "the path's end", "is": "a minimum", "energy_eV": -0.82, "lengths_Å": {"Si109–O107": 1.63, "H110–Hf97": 1.85, "Si109–H110": 2.97, "O107–Hf97": 2.28}, "stiff_vibrations_per_cm": [1639, 2036, 2229, 2274], "bonded_neighbours_Å": {"Hf97": "H110 1.85, O94 2.08, O76 2.15, O73 2.16, O103 2.17, O107 2.28, O100 2.31", "O107": "Si109 1.63, Hf83 2.12, Hf97 2.28", "Si109": "H112 1.47, H111 1.48, H113 1.52, O107 1.63", "H110": "Hf97 1.85"}, "bader_charges_e": {"Hf97": 2.55, "O107": -1.5, "Si109": 2.77, "H110": -0.53, "sum over the atoms from the gas": 0.29}, "gap_eV": {"r²SCAN+rVV10": 3.48, "HSE06-D3(BJ)": 4.41}, "dipole_e_Å": -0.1}]}, "structures": {"about": "Positions in Å of the reacting groups and the atoms that hold them, with the vacuum along +z. The slab is periodic in its plane, so two bonded atoms may be printed a cell apart. The minima and saddles are r²SCAN+rVV10's.", "the path's start": "O73 0.36 9.90 12.33; O76 -2.40 10.90 12.61; Hf83 2.12 9.09 13.25; Hf89 2.66 12.99 13.41; O94 0.65 12.43 13.60; Hf97 -0.67 10.83 13.85; O100 -1.74 8.95 14.23; O103 -1.72 12.73 14.26; O107 1.19 10.14 14.77; Si109 1.19 11.44 15.89; H110 -0.44 11.17 15.83; H111 1.59 10.80 17.17; H112 0.81 12.87 16.26; H113 2.55 12.01 15.29", "the saddle": "O73 0.37 9.89 12.35; O76 -2.41 10.92 12.63; Hf83 2.12 9.07 13.23; Hf89 2.66 13.00 13.38; O94 0.68 12.45 13.68; Hf97 -0.68 10.87 13.91; O100 -1.74 8.90 14.16; O103 -1.71 12.76 14.26; O107 1.20 10.10 14.79; Si109 1.43 11.17 16.04; H110 -0.75 10.82 15.81; H111 1.79 10.40 17.25; H112 0.69 12.39 16.44; H113 2.69 11.88 15.52", "the path's end": "O73 0.39 9.89 12.37; O76 -2.40 10.92 12.65; Hf83 2.12 9.06 13.22; Hf89 2.65 13.01 13.37; O94 0.69 12.46 13.73; Hf97 -0.68 10.91 13.94; O100 -1.73 8.87 14.13; O103 -1.71 12.79 14.25; O107 1.22 10.05 14.86; Si109 1.88 10.86 16.12; H110 -1.06 10.80 15.75; H111 2.99 10.08 16.72; H112 0.91 11.28 17.14; H113 2.53 12.12 15.60"}, "run_times": ["search for the step's paths with the learned potential PET-MAD and D3(BJ) (113 atoms): 4,596 s on 16 vCPUs (AMD EPYC).", "first guesses at the step's saddles with the learned potential PET-MAD and D3(BJ) (113 atoms): 336 s on 16 vCPUs (AMD EPYC).", "searches for saddles and their ends with a learned potential, and not DFT, 3 runs (113 atoms): 11 to 232 s each on one shared H100.", "turning groups about their bonds, with no energies: 3 s on 4 vCPUs (AMD EPYC).", "relaxations with a learned potential, and not DFT, 2 runs (113 atoms): 30 to 37 s each on one shared H100.", "checks of the proposed structures with the learned potential PET-MAD and D3(BJ), 2 runs (113 atoms): 39 to 906 s each on 8 vCPUs (AMD EPYC, Intel Xeon).", "r²SCAN+rVV10 relaxation in VASP, with the learned potential PET-MAD choosing the steps, 9 runs (108 to 113 atoms): 467 to 2,357 s each on 32 vCPUs (AMD EPYC, Intel Xeon).", "r²SCAN+rVV10 single point in VASP, after a rough start in RPBE, 12 runs (108 to 113 atoms): 296 to 878 s each on 32 vCPUs (AMD EPYC, Intel Xeon).", "r²SCAN+rVV10 relaxation of a molecule in VASP, with the learned potential PET-MAD choosing the steps (5 atoms): 155 s on 8 vCPUs (AMD EPYC).", "r²SCAN+rVV10 single point of a molecule in VASP, after a rough start in RPBE (5 atoms): 141 s on 8 vCPUs (AMD EPYC).", "r²SCAN+rVV10 search for saddles and their ends in VASP, with the learned potential PET-MAD choosing the steps, 2 runs (113 atoms): 6,493 to 15,445 s each on 32 vCPUs (AMD EPYC, Intel Xeon).", "search for the lowest product with the learned potential PET-MAD and D3(BJ) (113 atoms): 600 s on 16 vCPUs (AMD EPYC).", "rev-vdW-DF2 single point in VASP, after a rough start in RPBE, 5 runs (108 to 113 atoms): 285 to 434 s each on 16 vCPUs (AMD EPYC, Intel Xeon).", "RPBE single point in VASP, after a rough start in RPBE, 5 runs (108 to 113 atoms): 254 to 526 s each on 16 vCPUs (AMD EPYC, Intel Xeon).", "HSE06-D3(BJ) single point in VASP, after a rough start in RPBE, 5 runs (108 to 113 atoms): 1,290 to 2,320 s each on 32 vCPUs (AMD EPYC, Intel Xeon).", "rev-vdW-DF2 single point of a molecule in VASP, after a rough start in RPBE (5 atoms): 52 s on 8 vCPUs (Intel Xeon).", "RPBE single point of a molecule in VASP, after a rough start in RPBE (5 atoms): 25 s on 8 vCPUs (AMD EPYC).", "HSE06-D3(BJ) single point of a molecule in VASP, after a rough start in RPBE (5 atoms): 36 s on 8 vCPUs (Intel Xeon).", "r²SCAN+rVV10 force constants by finite differences in VASP, 4 runs (108 to 113 atoms): 5,673 to 15,399 s each on 32 vCPUs (AMD EPYC).", "r²SCAN+rVV10 force constants by finite differences in VASP (5 atoms): 899 s on 8 vCPUs (Intel Xeon)."]}